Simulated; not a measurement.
{"formula": "Ba2MgRh4Sn3", "space_group": "P-4m2", "property": "plasma frequency and Fermi velocity", "method": {"name": "r²SCAN", "program": "The DFT code and BoltzTraP2 26.3.1", "known_error": "In our tests on 28 metals, its plasma frequencies missed the measured ones by 13% in the median and were mostly too high, most of all in the magnets Fe and FeSn, at 1.7 and 2.6 times the measured."}, "notes": ["BoltzTraP2 interpolated the bands from 105 irreducible k-points. The sums over the Fermi surface are at 300 K, without spin–orbit coupling. The plasma frequency is Drude's, unscreened. All electrons are taken to have one mean free path λ, which isn't calculated. Correlations that make electrons heavier are left out."], "values": {"plasma_frequency_eV": 3.41, "rms_fermi_velocity_1e5_m_per_s": 4.75, "resistivity_times_mean_free_path_1e-16_ohm_m2": 20.4, "lowest_plasma_frequency_eV": 3.08, "highest_plasma_frequency_eV": 3.56, "resistivity_times_mean_free_path_along_best_axis_1e-16_ohm_m2": 18.2, "resistivity_times_mean_free_path_along_worst_axis_1e-16_ohm_m2": 26.8}, "structure": {"cell": {"a": 4.524, "c": 11.216}, "sites": [["Ba", "2g", 0, 0.5, 0.2515], ["Mg", "1a", 0, 0, 0], ["Rh", "1c", 0.5, 0.5, 0.5], ["Rh", "1d", 0, 0, 0.5], ["Rh", "2g", 0, 0.5, 0.8685], ["Sn", "1b", 0.5, 0.5, 0], ["Sn", "2g", 0, 0.5, 0.6212]], "relaxed_in": "r²SCAN", "starting_structure": "a calculated one from the Alexandria database"}, "ground_state": {"method": "r²SCAN", "program": "dft", "energy_above_hull_meV_per_atom": 61, "magnetic_order": "none"}, "notes_on_the_results": {"notes": ["The plasma frequency is 3.56 eV in the ab plane and 3.08 along c, with a root mean square of 3.41. On their own k-mesh, these sums have 0.45 states per eV and atom at the Fermi level.", "The resistivity times λ is 18.2 × 10⁻¹⁶ Ω m² in the ab plane and 26.8 along c, with a harmonic mean of 20.4."]}, "run_times": {"this_property": ["r²SCAN single point with band energies (10 atoms, 196 k-points, bands at 42 k-points): 30 s on 4 vCPUs (AMD EPYC).", "r²SCAN single point with band energies, 2 runs (10 atoms, 196 k-points): 16 s (bands at 105 k-points) and 42 s (bands at 320 k-points) on 16 vCPUs (AMD EPYC).", "BoltzTraP2, band interpolation and Boltzmann transport, 2 runs (10 atoms, 10 bands): 3 s (42 irreducible k-points) and 4 s (105 irreducible k-points) on 4 vCPUs (Intel Xeon).", "Together these used 18 vCPU-minutes."]}}